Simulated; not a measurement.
{"formula": "CrCoGaC", "space_group": "P-3m1", "property": "magnetic ground state among collinear orders", "method": {"name": "r²SCAN", "program": "dft", "known_error": "On metals of V to Ni other than oxides and halides in our tests, it told rightly whether a magnet has a net moment or is an antiferromagnet in 82 of 96, made strong magnets' net moments 14% too large on average, and gave moments to 13 of 22 that have no magnetic order. Its competing phases and elements may have used any of our builds. Put on one zero, their energies agreed within 0.13 meV per atom in nine of ten, but about one magnetic run in fifty ended in another state."}, "notes": ["The moments are spins alone, and a site's is that within a sphere whose radius is about 0.4 of its atom's shortest bond.", "A label such as C1 counts that element's sites, in the structure's order.", "r²SCAN puts the magnetic metals Cr, Fe and Co too low in energy beside many of their compounds, so one that has been made can seem unstable, most of all where that element is among its competing phases.", "Plain r²SCAN's moments in the antiferromagnetic metals that we tested were about right where the measured ones are large, but 1 to 2 μB too high where those are about 2 μB or less. Plain r²SCAN also gives moments, small or large, to many metals that have no magnetic order."], "caution": "Some of these results are doubtful; see the notes after them.", "structure": {"cell": {"a": 2.863, "c": 12.129}, "sites": [["Cr", "2d", "1/3", "2/3", 0.0894], ["Co", "2d", "1/3", "2/3", 0.4219], ["Ga", "2d", "1/3", "2/3", 0.74], ["C", "1a", 0, 0, 0], ["C", "1b", 0, 0, 0.5]], "relaxed_in": "r²SCAN", "starting_structure": "a calculated one from the Open Quantum Materials Database"}, "values": {"magnetic_order": "antiferromagnetic", "kind_of_order_is_decided_in_this_method": true, "net_moment_μB_per_formula_unit": 0.0, "site_moments_μB": {"Cr": [1.23, -1.23], "Co": [0.18, -0.18], "C1": [0.1, -0.1]}, "list_of_orders": [{"order": "spins opposed in 2/3 of the Cr–Cr pairs at 2.67 Å, none at 3.91 Å and 2/3 at 10.11 Å", "energy_meV_per_magnetic_atom": -27}, {"order": "the ground state's order (spins opposed in 2/3 of the Cr–Cr pairs at 2.67 Å, none at 3.91 Å and 1/3 at 10.11 Å)", "energy_meV_per_magnetic_atom": -26}, {"order": "spins opposed in 2/3 of the Cr–Cr pairs at 2.67 Å, 1/3 at 3.91 Å and 2/3 at 10.11 Å (1.0 μB on Cr)", "energy_meV_per_magnetic_atom": -13.1}, {"order": "parallel spins (1.4 μB on only half of the Cr)", "energy_meV_per_magnetic_atom": -9.2}, {"order": "parallel spins (0.6 μB on Cr)", "energy_meV_per_magnetic_atom": 0}, {"order": "spins opposed in all of the Cr–Cr pairs at 2.67 Å, all at 3.91 Å and none at 10.11 Å (0.9 μB on Cr)", "energy_meV_per_magnetic_atom": 7.4}]}, "ground_state": {"method": "r²SCAN", "program": "dft", "energy_above_hull_meV_per_atom": 105}, "notes_on_the_results": {"notes": ["By their coarse meshes of k-points, the list's energies can be several meV off.", "Spins are opposed in 2/3 of the Cr–Cr pairs at 2.73 Å and in 2/3 at 2.86 Å. The spins form (011) layers 1.2 Å apart, two up and two down.", "This is the lowest state found from 17 collinear starts. The list's distances and energies, per Cr, are from rougher runs with fewer k-points, on the structure relaxed from parallel spins. With the two compared states relaxed and with the full k-points, this state lies 31 meV per Cr below parallel spins. The order that is lowest in the list ends 1.2 meV per Cr above this one. The list leaves out further states, from −9.1 up.", "In its magnetic order, a distortion strains the crystal by up to 0.5% and shifts atoms by up to 0.04 Å, which is averaged out in the structure that is given."]}}